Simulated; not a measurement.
{"formula": "Sc3NiPt2Sn3", "space_group": "P-62m", "property": "relaxed structure and formation energy", "method": {"name": "r²SCAN", "program": "our DFT code", "known_error": "On alloys and other crystals with few anions or none in our tests, it missed measured formation enthalpies by 0.05 eV per atom and volumes by 1.5% on average. Its competing phases and elements may have used any of our builds. Put on one zero, their energies agreed within 0.13 meV per atom in nine of ten, but about one magnetic run in fifty ended in another state."}, "notes": ["A learned potential took the relaxation's first steps, and DFT finished it. No distortion of lower symmetry was looked for, except any that an order of spins or orbitals brings, so the crystal may be unstable against one.", "The values with spin–orbit coupling rest on a further run, with no atom moved. All the others leave it out. In our tests on six compounds, our DFT code and VASP differed by 0.01 eV per atom on average in the coupling's effect on the formation energy.", "The hull is built from a list of measured and predicted phases of these elements, in the same method. Most of those were relaxed by a learned potential and then loosely by DFT, which in a few left the potential's cell as it was.", "In our tests the cohesive energies of 22 transition metals missed by 0.4 eV per atom on average, and a compound carries its elements' errors in proportion.", "The states at the Fermi level are averaged over about 0.1 eV.", "The formation energy is relative to hcp Sc (ferromagnetic in r²SCAN, unlike the real metal; the moments lower that metal by about 40 meV per Sc atom), ferromagnetic fcc Ni, fcc Pt and grey Sn.", "Our list of phases has no other structure of this formula, so none was compared.", "r²SCAN puts grey tin, the reference for Sn, about 0.1 eV per atom too far below white tin, the metal (against the real difference in Mehl et al., arXiv:2010.07168). So a metal's formation energy can be about 0.1 eV too high for each Sn atom, as our fit to measured intermetallics also finds, with a wide scatter. That changes its energy above the hull only where elemental Sn is a competing phase."], "structure": {"cell": {"a": 7.379, "c": 3.565}, "sites": [["Sc", "3f", 0.3952, 0, 0], ["Ni", "1a", 0, 0, 0], ["Pt", "2d", "1/3", "2/3", 0.5], ["Sn", "3g", 0.7398, 0, 0.5]], "relaxed_in": "r²SCAN", "before_relaxation": {"source": "a guess, made by putting other elements into another crystal's structure, and relaxing or resizing it with learned potentials", "space_group": "P-62m", "cell": {"a": 7.431, "c": 3.518}, "sites": [["Sc", "3f", 0.3953, 0, 0], ["Ni", "1a", 0, 0, 0], ["Pt", "2d", "1/3", "2/3", 0.5], ["Sn", "3g", 0.7388, 0, 0.5]]}}, "values": {"formation_energy_eV_per_atom": -0.966, "energy_above_hull_meV_per_atom": 0, "cohesive_energy_eV_per_atom": 5.17, "band_gap_eV": 0.0, "states_at_fermi_level_per_eV_per_atom": 0.23, "unenhanced_sommerfeld_coefficient_mJ_per_K2_per_mol_of_atoms": 0.53, "density_g_per_cm3": 9.28, "volume_Å3_per_atom": 18.68, "magnetic_order": "none", "formation_energy_with_spin_orbit_eV_per_atom": -0.955, "band_gap_with_spin_orbit_eV": 0.0, "states_at_fermi_level_with_spin_orbit_per_eV_per_atom": 0.23, "dimensions_of_bonding": 3, "is_polar": false, "nearest_neighbours_Å": {"Ni–Sn": 2.62, "Pt–Sn": 2.77, "Sc–Pt": 2.88}, "neighbours": {"Sc": "4 Pt at 2.88 Å, 1 Ni at 2.92 Å, 6 Sn (2 at 3.11 and 4 at 3.13 Å) and 2 Sc at 3.57 Å", "Ni": "6 Sn at 2.62 Å and 3 Sc at 2.92 Å", "Pt": "3 Sn at 2.77 Å and 6 Sc at 2.88 Å", "Sn": "2 Ni at 2.62 Å, 2 Pt at 2.77 Å and 6 Sc (2 at 3.11 and 4 at 3.13 Å)"}, "shortest_distances_of_other_pairs_Å": {"Sn–Sn": 3.33, "Ni–Ni": 3.57, "Pt–Pt": 3.57}, "lowest_mixture_of_other_formulas": [{"formula": "ScPtSn", "space_group": "F-43m", "share_of_atoms": 0.667, "formation_energy_eV_per_atom": -1.107, "structure_is_from": "OQMD"}, {"formula": "ScNiSn", "space_group": "Pnma", "share_of_atoms": 0.333, "formation_energy_eV_per_atom": -0.647, "structure_is_from": "the Materials Project"}], "energy_above_that_mixture_meV_per_atom": -12}, "notes_on_the_results": {"notes": ["The ScPtSn in the mixture lies 28 meV per atom below a measured form, which is in space group P-62c (COD 7222598).", "The relaxed crystal is itself among the listed phases, one built by analogy with a form of Sc₃NiIr₂Sn₃.", "No lower state came from starting with parallel or opposed spins."]}, "run_times": {"relaxation_and_ground_state": ["The learned potential PET-OMat, first guess at the structure, which DFT may not use (9 atoms): 11 s on 4 vCPUs (AMD EPYC).", "Our DFT code, r²SCAN single point, 8 runs: from 12 s (9 atoms, 250 k-points, light settings) to 36 s (18 atoms, 5×5×5 k-mesh, spin-polarised, light settings) on 4 vCPUs (AMD EPYC), summing to 2.7 min.", "Our DFT code, r²SCAN single point, 2 runs (18 atoms, 180 k-points, spin-polarised, light settings): 27 to 32 s each on 16 vCPUs (AMD EPYC).", "Our DFT code, r²SCAN relaxation (9 atoms, 275 k-points, 5 steps): 23 s on 4 vCPUs (AMD EPYC).", "Our DFT code, r²SCAN relaxation (9 atoms, 686 k-points, 5 steps): 19 s on 16 vCPUs (AMD EPYC).", "Our DFT code, r²SCAN single point with band energies (9 atoms, 297 k-points, bands at 132 k-points): 11 s on 16 vCPUs (AMD EPYC).", "Our DFT code, r²SCAN single point with density of states (9 atoms, 128 k-points, 1,024-point k-mesh for the density of states): 20 s on 4 vCPUs (AMD EPYC).", "Our DFT code, r²SCAN+SOC single point with density of states (9 atoms, 128 k-points, 1,024-point k-mesh for the density of states): 24 s on 16 vCPUs (AMD EPYC).", "Together these used 45 vCPU-minutes."]}}